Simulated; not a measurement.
{"formula": "Ba3Au", "space_group": "P4/mmm", "property": "Bader charges", "method": {"name": "r²SCAN, with Bader's analysis of the density", "program": "our DFT code", "known_error": "In our tests on over 100 crystals, our DFT code's and VASP's mean charges of an element differed by 0.01 e in the median, and by about 0.3 e at most, in perchlorates, where our DFT code's match a calculation with all the electrons."}, "notes": ["Sites are numbered by element in the order of the structure's list, and are given only where an element's atoms differ by 0.05 e or more.", "A Bader charge is not an oxidation state: in a salt it's usually smaller, and in an alloy it also counts how the atoms share the space.", "Our own script averages the atoms' charges, and gives any maximum of the density on a bond between two like atoms of a non-metal or metalloid to those atoms.", "The values leave out spin–orbit coupling."], "caution": "Some of these results are doubtful; see the notes after them.", "values": {"mean_charges_e": null}, "structure": {"cell": {"a": 4.114, "c": 11.185}, "sites": [["Ba", "1a", 0, 0, 0], ["Ba", "2h", 0.5, 0.5, 0.3336], ["Au", "1b", 0, 0, 0.5]], "relaxed_in": "r²SCAN", "starting_structure": "a calculated one from the Alexandria database"}, "ground_state": {"method": "r²SCAN", "program": "our DFT code", "energy_above_hull_meV_per_atom": 41, "magnetic_order": "ferromagnetic"}, "notes_on_the_results": {"notes": ["A run for this analysis departs from the ground state's: a moment differs by 0.16 μB. So one of the two isn't converged, or they are in different states. For that reason its figures, which follow, don't count as the crystal's values.", "Bader charges, in e, as each element's mean: Ba +0.53 and Au −1.60.", "Where an element's atoms differ, their charges by site are: Ba1 −0.13 and Ba2 +0.86.", "The atoms' regions have mean volumes, in Å³, of: Ba 48.6 and Au 43.6.", "The remaining notes are on the crystal's structure and ground state.", "The crystal lies 41 meV per atom above another structure of this formula, one from our own calculations in space group P6_322.", "DFT often gives a metal weak moments that the real one lacks, so this one's may not be real."]}, "run_times": {"this_property": ["Our DFT code, r²SCAN single point with Bader charges, 2 runs (4 atoms, 1,152 k-points, spin-polarised): 1.8 to 2.0 min each on 4 vCPUs (Intel Xeon)."]}}